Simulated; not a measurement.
{"formula": "Nb2PtSe6", "space_group": "C2/m", "property": "band gap", "method": {"name": "HSE06, without phonons or spin–orbit coupling, but for the values that name the coupling", "program": "dft", "known_error": "In our tests HSE06 closed several narrow gaps, of up to 0.3 eV, and an optical one of 0.75 eV. A zero can also be false where the real crystal has a lower symmetry."}, "notes": ["The calculation keeps the crystal's symmetry, so it could miss a gap that needs orbitals or charges to order, or atoms to pair."], "values": {"band_gap_eV": 0.0, "band_gap_with_spin_orbit_eV": 0.0}, "structure": {"cell": {"a": 12.622, "b": 3.389, "c": 10.463, "beta": 116.79}, "sites": [["Pt", "2a", 0, 0, 0], ["Nb", "4i", 0.3217, 0, 0.7119], ["Se", "4i", 0.0054, 0, 0.2376], ["Se", "4i", 0.2173, 0, 0.1248], ["Se", "4i", 0.3392, 0, 0.4595]], "relaxed_in": "r²SCAN+rVV10", "starting_structure": "a calculated one, made by putting other elements into a structure from the Materials Project or the Crystallography Open Database and relaxing it with the learned potential PET-OMat"}, "ground_state": {"method": "r²SCAN+rVV10", "program": "dft", "energy_above_hull_meV_per_atom": 6, "band_gap_eV": 0.0, "band_gap_with_spin_orbit_eV": 0.0, "magnetic_order": "none"}, "notes_on_the_results": {"notes": ["The valence and conduction bands overlap, by at least 0.69 eV.", "When HSE06 is made self-consistent with spin–orbit coupling, any gap is still under 0.05 eV."]}, "run_times": {"this_property": ["HSE06 single point with band energies (9 atoms, 108 k-points, bands at 6 k-points): 32 s on 16 vCPUs (AMD EPYC).", "HSE06 single point (9 atoms, 108 k-points): 31 s on 16 vCPUs (AMD EPYC).", "HSE06+SOC single point with band energies (9 atoms, 108 k-points, bands at 3 k-points): 3.2 min on 32 vCPUs (AMD EPYC).", "Together these used 2.0 vCPU-hours."]}}